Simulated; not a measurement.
{"formula": "Pd2RhSb", "space_group": "F-43m", "property": "optical response and colour of a metal", "method": {"name": "r²SCAN", "program": "dft", "known_error": "In our tests on 21 metals, its reflectance near 633 nm missed the measured one by 4 percentage points in the median, but by 19 to 28 in copper, TiN and AuAl₂, and in an earlier test by 38 in VN."}, "notes": ["The spectrum is that of independent particles, without local fields or spin–orbit coupling. The free electrons' damping isn't calculated, but taken as 0.1 eV. The transitions between bands are smeared by 0.1 eV, and their lifetimes, which would smooth peaks and dips, are left out.", "A reflectance is a flat surface's at normal incidence, and the colour is that of its mirror reflection in daylight. They and ε are means over polarisations. The film is free-standing and has that mean ε, and the sunlight is AM1.5G. The sphere is far smaller than the wavelength, and a value for a range is a mean over photon energy.", "The lowest plasmon is taken as the first energy at which ε₁ rises through zero with an ε₂ under 2, or under 5 if that zero is sharp. The strongest peak of energy loss can lie far higher. Over 8 eV ε₁ often grazes zero, so the plasmon can be many eV wide, and another zero could have counted. Its energy hasn't been tested against measurement."], "structure": {"cell": {"a": 6.33}, "sites": [["Pd", "4a", 0, 0, 0], ["Pd", "4c", 0.25, 0.25, 0.25], ["Rh", "4b", 0.5, 0.5, 0.5], ["Sb", "4d", 0.75, 0.75, 0.75]], "relaxed_in": "r²SCAN", "starting_structure": "a calculated one from the Open Quantum Materials Database"}, "values": {"unscreened_plasma_energy_of_free_electrons_eV": 6.02, "lowest_plasmon_eV": 8.02, "interband_onset_eV": null, "reflectance_percent": {"450 nm": 44, "550 nm": 52, "633 nm": 61, "650 nm": 62}, "permittivity_at_633_nm": {"ε1": -7.4, "ε2": 13}, "interband_ε2": {"0.5 eV": 44, "0.75 eV": 13, "1 eV": 17, "1.25 eV": 22, "1.5 eV": 23, "2 eV": 12, "3 eV": 9.3, "5 eV": 6.4}, "plasmonic_quality_−ε1/ε2_at_633_nm": 0.56, "colour_CIELAB": {"L*": 78, "a*": 4, "b*": 9, "C*": 10}, "sunlight_absorbed_by_an_opaque_piece_percent": 38, "daylight_through_a_10_nm_film_percent": 36, "absorption_of_a_small_sphere_in_water_um2_per_um3": {"400 to 700 nm": 23, "700 to 1350 nm": 5.7}, "mean_interband_ε2_from_800_to_2500_nm": 20}, "ground_state": {"method": "r²SCAN", "program": "dft", "energy_above_hull_meV_per_atom": 78, "magnetic_order": "none"}, "notes_on_the_results": {"notes": ["The mean ε₁ first rises through zero at 3.17 eV, but with an ε₂ of 8.1 that is too damped to count as a plasmon. The lowest zero that is sharp, or has little loss, is the plasmon at 8.02 eV.", "Up to 8 eV, the mean ε₂ of the transitions between bands has local peaks of 25 at 1.4 eV, 11 at 4.5 eV and 7.5 at 6.2 eV. It is already over 1 at 0.3 eV, the lowest energy that is looked at, so no onset is given. A clear window, in which it stays under 1 just above the plasmon, is looked for only where the plasmon lies under 5 eV.", "The absorption of a small sphere of it in water has no strong, clear peak between 0.5 and 5 eV, but rises to 65 μm² per μm³ by 5 eV. The sphere's plasmon needs ε₁ near −3.5 and a small ε₂."]}, "run_times": {"this_property": ["r²SCAN single point with independent-particle optics (4 atoms, 1,024 k-points, 71 bands, k·p interpolation between the k-points): 43 s on 4 vCPUs (Intel Xeon)."]}}